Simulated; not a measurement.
{"stack_from_the_bottom_up": "NiAl(110) | about 7.5 F atoms per nm² | NiAl(110)", "subject": "The electrical resistance and the adhesion of a join that holds foreign atoms, such as an etch, a precursor or the air leaves, as at the floor of a via in a chip's wiring.", "series": ["Conductors on both sides of about 7.5 F atoms per nm² (what changes is the conductor)", "NiAl(110) | about 7.5 F atoms per nm² | another conductor (what changes is that conductor, and with it the match of the lattices)", "F between two crystals of NiAl(110) (what changes is its amount)", "About 7.5 foreign atoms per nm² between two crystals of NiAl(110) (what changes is their element)"], "method": {"structure": "Plane-wave PAW r²SCAN in our DFT code, at 0 K, with a smooth cutoff centred on 570 eV and no spin–orbit coupling. The slab has 110 atoms and 58 Å², with vacuum beyond it and a dipole correction. Its crystals share one plane lattice, at which each bulk was relaxed along the normal. Each lead's outer planes keep that bulk's spacing, and the upper ones move as one block. The rest was relaxed with 12 k-points in the plane and 0.2 eV of Gaussian smearing, without spin.", "search": "The learned potentials PET-MAD-XS and PET-MAD proposed forms, in 1,890 relaxations and short anneals. Those varied each crystal's translation and twin, the foreign atoms' places, those of a compound's unlike atoms, and the number of each lead's atoms at its face (by whole formula units), which come from or go to its bulk. The first, independent searches ended 0.00, 0.03, 0.06 and 0.06 J/m² over PET-MAD's lowest, and others went on from their forms, so a lower one may well exist. r²SCAN relaxed 14 forms, and the lowest that kept both leads' crystals whole is given. The faces, their orientation and the repeat were chosen, and the foreign atoms were kept at the join and from forming a gas's molecules, so their loss wasn't tried.", "resistance": "Landauer transmission at zero bias between two semi-infinite perfect crystals, from plane-wave PAW DFT in our DFT code, in r²SCAN, PBEsol and LAK (the meta-GGA of Lebeda, Aschebrock and Kümmel), all on one structure. The junction's potential comes from a slab of 210 atoms, with about 15 Å or more of each crystal, k-points that span 38 Å or more, a Gaussian smearing of 0.1 eV and no search for lower electronic states. Each crystal's potential comes from a bulk run of its own. The plane waves fade out smoothly around 570 eV in r²SCAN, 510 eV in PBEsol and 570 eV in LAK. The conductance per area, G, is averaged over the electrons' energies at 300 K, with the atoms at rest, and is summed over 86 inequivalent k-points in r²SCAN, on a fixed mesh of 14×12. With G₁ and G₂ the perfect crystals' ballistic conductances, the specific resistance is 1/G − (1/G₁ + 1/G₂)/2, a formula that takes the arriving electrons' directions to be randomised. 1 fΩ m² is 10⁻¹⁵ Ω m².", "adhesion": "The work of separation is the least that was found for a cut at the join, with the foreign atoms free to take any place on either face, so a fast crack may need more. The leads' atoms only relax after each such move, though that can rebuild a face. None comes from or goes to the bulk on parting, so the faces keep any vacancies of the join. The potentials relaxed 999 partings, and r²SCAN their best 6. Those came from two independent searches, whose works agreed within 0.01 J/m². They tried other places for the foreign atoms only in cuts that ran among them or within about a plane of the nearest, though then from any depth, and only relaxed the other cuts. Each half keeps the stack's plane lattice, and was shaken and relaxed by r²SCAN, with no other search for reconstructions. The energies are single points with 30 k-points and 0.15 eV of smearing, extrapolated to none, each with a search for lower electronic states, which tries other magnetic orders in r²SCAN only. PBEsol and RPBE use r²SCAN's structures, scaled evenly to their own mean volume of the two leads."}, "checks_and_errors": {"resistance": "This method missed its lab check. On sharp joins of 27 pairs of elemental metals, the main method differed from the resistances measured in cold, mostly sputtered multilayers by a factor of 1.8 on average, with 16 too high, and several off by over threefold. A magnet counted by a quarter of the sum of its two spins' resistances. Without the 4 pairs that mix most in those samples the mean factor was 1.6. Where two pairs' measurements differ by over 75%, it ordered them rightly 83% of the time. Through a layer of h-BN it was many orders of magnitude under the one measurement, whose transferred sheet may not have been in clean contact. We found no usable measurement for a conducting liner, a residue or a compound's join. As a second code, SIESTA with TBtrans repeated 88 of our smaller junctions in PBEsol, on the same structures and by the same formula. Of those, 53 had a liner or residue, and 81 were drawn at random. It gave no result on 2 more. It hadn't finished 2 more. Our DFT code's whole resistance differed from SIESTA's by a median 1.9%, and by at most 17%.", "adhesion": "Works of adhesion missed our lab check, on 12 similar pairs, nearly all with Cu. Clean cells at 0 K differed from the measurements, most of which were made hot, by 99% of their size on average (10 too high).", "our_tests_of_these_stacks": "In 12 stacks, longer leads with refined k-points moved the resistance by under 4%, but by 9% through graphene. In eight, denser k-points moved the work by under 1%. The structure is far less sure. Nearly tied forms have differed twofold in resistance. In ten such joins a repeat of 1.6 to 2 times the area, with nearly the same amount, changed the resistance by a median 11% and by up to 33%. It changed the work by a median 11% and by up to 43%, except that the weakest join's doubled. Those changes include any misses of the searches. In 12 drawn at random, a search of twice the effort from another seed ended over 0.01 J/m² lower twice and higher twice, by up to 0.09 J/m² (about 4% of a typical work). ", "limits": "A join with foreign atoms is in the lowest form that was found with the conductors' faces free to rearrange, and not as a process would leave it. Leads of one conductor are aligned or twinned, so their clean join has no ordinary grain boundary and little or no resistance, whereas two conductors' has its own. The repeat is too small for wide islands. Semilocal functionals can make an oxide or a halide conduct too well."}, "layers_in_r²SCAN": {"lower NiAl": {"crystal": "CsCl type", "surface_cells": 5, "principal_strains_in_the_plane_percent": [0.0, 0.0], "strain_along_the_normal_percent": 0.0}, "F": {"atoms": {"F": 4}, "atoms_per_nm2": 6.9, "range_of_their_heights_A": 1.79}, "upper NiAl": {"crystal": "CsCl type", "surface_cells": 5, "principal_strains_in_the_plane_percent": [0.0, 0.0], "strain_along_the_normal_percent": 0.0, "least_angle_between_its_closest_rows_and_those_of_the_crystal_below_deg": 0}, "the_conductor's_atoms_at_the_join_beyond_two_perfect_faces": 6}, "resistance": {"by_method": {"r²SCAN": {"specific_resistance_fOhm_m2": 1.08, "conductance_per_fOhm_m2": 0.4874, "perfect_crystal's_ballistic_conductance_per_fOhm_m2": 1.03, "percent_of_channels_reflected": 52.5, "change_in_the_resistance_on_every_other_k_point_percent": -0.2}, "PBEsol": {"specific_resistance_fOhm_m2": 1.02, "conductance_per_fOhm_m2": 0.5028, "perfect_crystal's_ballistic_conductance_per_fOhm_m2": 1.03, "percent_of_channels_reflected": 51.2, "change_in_the_resistance_on_every_other_k_point_percent": 0.1}, "LAK": {"specific_resistance_fOhm_m2": 1.14, "conductance_per_fOhm_m2": 0.4724, "perfect_crystal's_ballistic_conductance_per_fOhm_m2": 1.02, "percent_of_channels_reflected": 53.9, "change_in_the_resistance_on_every_other_k_point_percent": -0.2}}, "range_across_methods_as_percent_of_their_mean": 11.3, "what_it_adds_to_a_via_of_10_by_10_nm_in_r²SCAN_ohm": 10.8}, "adhesion": {"the weakest cut": {"work_of_separation_J_m2": {"r²SCAN": 2.0, "PBEsol": 2.08, "RPBE": 1.35}, "F_atoms_on_each_half": {"lower": 0, "upper": 4}, "outer_layers_of_each_relaxed_half_ending_at_its_face": {"lower": "5 Al + 5 Ni / 5 Al + 5 Ni / 4 Al + 4 Ni", "upper": "6 Ni + 4 Al / 5 Al + 3 Ni / 4 F"}, "work_functions_of_the_parted_faces_in_r²SCAN_eV": {"lower half": 4.72, "upper half": 4.74}}}, "other_low_forms": [{"r²SCAN_energy_over_the_given_form_J_m2": 0.0, "the_conductor's_atoms_at_the_join_beyond_two_perfect_faces": 4, "r²SCAN_specific_resistance_fOhm_m2": 1.36}, {"r²SCAN_energy_over_the_given_form_J_m2": 0.013, "r²SCAN_specific_resistance_fOhm_m2": 1.09}], "with_copper_for_comparison": {"Cu(111) | about 7.5 F atoms per nm² | Cu(111)": {"specific_resistance_fOhm_m2": {"r²SCAN": 1.11, "PBEsol": 1.05, "LAK": 1.14}, "work_of_separation_J_m2": {"r²SCAN": 1.47, "PBEsol": 1.47, "RPBE": 0.62}, "notes": ["On parting, 1 Cu of the leads moved by over 1 Å (up to 2.7), and the work includes whatever that rebuilding gains."]}}, "bonds_and_charges_in_r²SCAN": {"F": {"its_atoms": {"F": {"atoms": 4, "mean_bader_charge_e": -1.0}}, "their_neighbours": {"F-F": {"shortest_A": 2.3}, "F-Al": {"shortest_A": 1.82, "within_2.14_A": {"for_each_atom": 2.2, "mean_A": 1.91}}, "F-Ni": {"shortest_A": 2.42}}, "the_leads'_atoms_within_its_range_of_heights": {"Ni": {"atoms": 1, "mean_bader_charge_e": -0.28}}, "the_leads'_atoms_that_it_touches_beyond_that_range": {"Al": {"atoms": 7, "mean_bader_charge_e": 1.98}}}, "the leads' deeper relaxed planes": {"lower NiAl": {"Al": {"atoms": 9, "mean_bader_charge_e": 1.92}, "Ni": {"atoms": 10, "mean_bader_charge_e": -1.92}}, "upper NiAl": {"Ni": {"atoms": 10, "mean_bader_charge_e": -1.88}, "Al": {"atoms": 10, "mean_bader_charge_e": 1.94}}}, "net_bader_charge_e_per_nm2": {"F": -6.9}}, "notes": ["From the bottom up, the repeat's layers of atoms around the F are 5 Al + 5 Ni / 5 Al + 5 Ni / 4 Al + 4 Ni + 1 F / 1 F / 1 F / 5 Al + 3 Ni + 1 F / 6 Ni + 4 Al, with 2.0, 2.0, 0.8, 0.5, 0.8 and 2.0 Å between their mean heights. The plane there that the fewest bonds between the leads' atoms cross has 62% as many as in the lower crystal, counting a bond as fading from 2.55 to 2.85 Å."], "structure": {"about": "The relaxed slab. Its first 20 atoms and its next 20 are perfect crystal, which the lower and the upper lead continue.", "cell_A": [[7.0148, 0.0, 0.0], [2.3382, 8.267, 0.0], [0.0, 0.0, 34.0]], "atoms_A": [["Al", 7.015, 2.48, 8.525], ["Al", 2.338, 5.787, 8.525], ["Al", 2.338, 0.827, 8.525], ["Al", 4.676, 4.133, 8.525], ["Al", 7.015, 7.44, 8.525], ["Ni", 4.676, 1.653, 8.525], ["Ni", 7.015, 4.96, 8.525], ["Ni", 0.0, 0.0, 8.525], ["Ni", 2.338, 3.307, 8.525], ["Ni", 4.676, 6.614, 8.525], ["Al", 5.846, 0.827, 6.5], ["Al", 1.169, 4.133, 6.5], ["Al", 3.507, 7.44, 6.5], ["Al", 3.507, 2.48, 6.5], ["Al", 5.846, 5.787, 6.5], ["Ni", 3.507, 0.0, 6.5], ["Ni", 5.846, 3.307, 6.5], ["Ni", 8.184, 6.614, 6.5], ["Ni", 1.169, 1.653, 6.5], ["Ni", 3.507, 4.96, 6.5], ["Ni", 2.411, 3.396, 24.731], ["Ni", 0.073, 0.089, 24.731], ["Ni", 7.087, 5.049, 24.731], ["Ni", 4.749, 1.742, 24.731], ["Ni", 4.749, 6.703, 24.731], ["Al", 7.087, 2.569, 24.731], ["Al", 7.087, 7.529, 24.731], ["Al", 4.749, 4.222, 24.731], ["Al", 2.411, 0.916, 24.731], ["Al", 2.411, 5.876, 24.731], ["Ni", 1.242, 1.742, 26.756], ["Ni", 8.257, 6.703, 26.756], ["Ni", 5.918, 3.396, 26.756], ["Ni", 3.58, 0.089, 26.756], ["Ni", 3.58, 5.049, 26.756], ["Al", 5.918, 0.916, 26.756], ["Al", 5.918, 5.876, 26.756], ["Al", 3.58, 2.569, 26.756], ["Al", 3.58, 7.529, 26.756], ["Al", 1.242, 4.222, 26.756], ["Al", 7.026, 7.366, 16.841], ["Al", 2.341, 0.919, 16.592], ["Al", 5.576, 5.849, 14.575], ["Al", 5.982, 0.722, 14.608], ["Al", 7.0, 2.43, 16.598], ["Ni", 0.058, 0.007, 16.738], ["Ni", 3.625, 7.572, 14.625], ["Ni", 4.779, 1.473, 16.611], ["Ni", 3.52, 0.228, 14.586], ["Ni", 5.922, 3.289, 14.547], ["Al", 2.385, 5.844, 12.653], ["Al", 2.341, 0.816, 12.582], ["Al", 4.666, 4.141, 12.571], ["Al", 7.038, 7.464, 12.583], ["Al", 7.007, 2.478, 12.518], ["Ni", 6.986, 4.955, 12.506], ["Ni", 0.044, 0.008, 12.533], ["Ni", 2.317, 3.3, 12.536], ["Ni", 4.72, 6.649, 12.502], ["Ni", 4.708, 1.664, 12.63], ["Al", 1.172, 4.142, 10.534], ["Al", 3.515, 7.449, 10.522], ["Al", 3.524, 2.478, 10.553], ["Al", 5.845, 5.802, 10.52], ["Al", 5.849, 0.835, 10.549], ["Ni", 5.844, 3.33, 10.53], ["Ni", 8.199, 6.619, 10.574], ["Ni", 1.187, 1.661, 10.546], ["Ni", 3.496, 4.966, 10.573], ["Ni", 3.514, 0.008, 10.54], ["Ni", 3.501, 0.147, 18.659], ["Ni", 3.614, 5.088, 18.723], ["Ni", 1.193, 1.788, 18.647], ["Ni", 8.394, 6.692, 18.714], ["Ni", 5.892, 3.291, 18.651], ["Al", 3.625, 7.537, 18.753], ["Al", 8.148, 4.285, 18.681], ["Al", 5.899, 0.878, 18.693], ["Al", 5.038, 4.362, 16.737], ["Al", 3.544, 2.587, 18.606], ["Ni", 4.767, 6.692, 20.719], ["Ni", 2.417, 3.409, 20.643], ["Ni", 0.052, 0.087, 20.7], ["Ni", 7.098, 5.066, 20.743], ["Ni", 4.729, 1.741, 20.663], ["Al", 2.43, 5.869, 20.734], ["Al", 7.081, 2.572, 20.706], ["Al", 7.061, 7.499, 20.624], ["Al", 4.793, 4.234, 20.657], ["Al", 2.393, 0.936, 20.696], ["Ni", 3.598, 5.042, 22.731], ["Ni", 1.23, 1.733, 22.722], ["Ni", 8.254, 6.713, 22.721], ["Ni", 5.917, 3.402, 22.727], ["Ni", 3.585, 0.088, 22.692], ["Al", 1.251, 4.216, 22.706], ["Al", 5.905, 0.92, 22.706], ["Al", 5.925, 5.878, 22.727], ["Al", 3.574, 2.571, 22.694], ["Al", 3.586, 7.529, 22.713], ["F", 7.206, 6.322, 15.358], ["Al", 3.551, 2.573, 14.594], ["Al", 2.525, 5.894, 16.638], ["F", 2.289, 5.553, 14.618], ["F", 3.426, 3.879, 15.886], ["F", 1.28, 4.53, 16.41], ["Ni", 4.658, 6.763, 16.751], ["Ni", 6.004, 5.86, 18.646], ["Ni", 1.199, 1.758, 14.545], ["Al", 8.093, 4.121, 14.518]]}, "run_times": ["r²SCAN relaxation of a bulk crystal, in our DFT code (2 atoms): 9 s on 16 vCPUs (AMD EPYC).", "r²SCAN relaxation of the bulk crystals on their common plane lattice, in our DFT code (2 atoms): 16 s on 16 vCPUs (AMD EPYC).", "search for the stack's forms with the learned potentials PET-MAD-XS and PET-MAD, 7 runs (106 to 110 atoms): 820 to 2,137 s each on 16 vCPUs (AMD EPYC).", "r²SCAN relaxation of the stack, in our DFT code, 14 runs (104 to 112 atoms): 12 to 16 s each on one H200.", "r²SCAN single point of a strained bulk crystal, in our DFT code (2 atoms): 15 s on 16 vCPUs (AMD EPYC).", "r²SCAN single point, in our DFT code, 5 runs (48 to 110 atoms): 24 to 82 s each on one H200.", "search for the weakest cut with the learned potentials PET-MAD-XS and PET-MAD, 2 runs (110 atoms): 143 to 261 s each on 16 vCPUs (AMD EPYC).", "r²SCAN relaxation of one of the parted halves, in our DFT code, 12 runs (40 to 70 atoms): 8 to 13 s each on one H200.", "PBEsol relaxation of a bulk crystal, in our DFT code (2 atoms): 12 s on 16 vCPUs (AMD EPYC).", "PBEsol single point, in our DFT code, 3 runs (48 to 110 atoms): 13 to 22 s each on one H200.", "RPBE relaxation of a bulk crystal, in our DFT code (2 atoms): 18 s on 16 vCPUs (AMD EPYC).", "RPBE single point, in our DFT code, 3 runs (48 to 110 atoms): 15 to 24 s each on one H200.", "r²SCAN transmission in our DFT code, 3 runs (208 to 210 atoms): 93 to 125 s each on one H200.", "PBEsol transmission in our DFT code (210 atoms): 67 s on one H200.", "LAK transmission in our DFT code (210 atoms): 113 s on one H200."]}